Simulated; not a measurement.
{"formula": "Sr5Al10Si14O48", "space_group": "P1", "property": "band gap", "method": {"name": "HSE06, without phonons or spin–orbit coupling, but for the values that name the coupling", "program": "dft"}, "notes": ["Coordinates of k are in the reciprocal axes of the conventional cell."], "structure": {"cell": {"a": 7.183, "b": 7.695, "c": 19.872, "alpha": 100.07, "beta": 90.64, "gamma": 103.49}, "sites": [["Sr", "1a", 0, 0, 0], ["Sr", "1a", 0.096, 0.3338, 0.1888], ["Sr", "1a", 0.3111, 0.2827, 0.6804], ["Sr", "1a", 0.4218, 0.6646, 0.8555], ["Sr", "1a", 0.6625, 0.6322, 0.3526], ["Al", "1a", 0.0888, 0.2525, 0.8285], ["Al", "1a", 0.2238, 0.7141, 0.7068], ["Al", "1a", 0.3322, 0.3963, 0.0469], ["Al", "1a", 0.4447, 0.5733, 0.499], ["Al", "1a", 0.5347, 0.2502, 0.8296], ["Al", "1a", 0.5809, 0.0601, 0.3769], ["Al", "1a", 0.595, 0.2135, 0.2461], ["Al", "1a", 0.7915, 0.9237, 0.1565], ["Al", "1a", 0.8775, 0.3921, 0.0444], ["Al", "1a", 0.9838, 0.8477, 0.8312], ["Si", "1a", 0.0198, 0.0705, 0.3788], ["Si", "1a", 0.1346, 0.4709, 0.3752], ["Si", "1a", 0.2274, 0.7818, 0.2952], ["Si", "1a", 0.2319, 0.8619, 0.5786], ["Si", "1a", 0.237, 0.9212, 0.1639], ["Si", "1a", 0.3292, 0.1697, 0.4993], ["Si", "1a", 0.4793, 0.7915, 0.0385], ["Si", "1a", 0.5252, 0.1008, 0.9612], ["Si", "1a", 0.6432, 0.5277, 0.1706], ["Si", "1a", 0.6695, 0.7254, 0.7069], ["Si", "1a", 0.775, 0.1267, 0.7024], ["Si", "1a", 0.8739, 0.4321, 0.6245], ["Si", "1a", 0.8876, 0.5891, 0.4983], ["Si", "1a", 0.8894, 0.543, 0.913], ["O", "1a", 0.0222, 0.7742, 0.5396], ["O", "1a", 0.0315, 0.0733, 0.8709], ["O", "1a", 0.0398, 0.9677, 0.1409], ["O", "1a", 0.0528, 0.4533, 0.8759], ["O", "1a", 0.0703, 0.2543, 0.3437], ["O", "1a", 0.0901, 0.9065, 0.3302], ["O", "1a", 0.0891, 0.3289, 0.0624], ["O", "1a", 0.0867, 0.505, 0.6602], ["O", "1a", 0.1279, 0.1224, 0.4531], ["O", "1a", 0.1399, 0.5686, 0.3067], ["O", "1a", 0.1689, 0.7697, 0.7903], ["O", "1a", 0.204, 0.7623, 0.2122], ["O", "1a", 0.2236, 0.8872, 0.6606], ["O", "1a", 0.2871, 0.0721, 0.5665], ["O", "1a", 0.3269, 0.846, 0.0937], ["O", "1a", 0.3304, 0.3222, 0.8091], ["O", "1a", 0.3418, 0.5326, 0.4137], ["O", "1a", 0.3648, 0.1067, 0.2073], ["O", "1a", 0.3664, 0.1944, 0.9991], ["O", "1a", 0.3836, 0.3801, 0.5347], ["O", "1a", 0.3814, 0.751, 0.5488], ["O", "1a", 0.4168, 0.5793, 0.0065], ["O", "1a", 0.4329, 0.4534, 0.1309], ["O", "1a", 0.4417, 0.8485, 0.3278], ["O", "1a", 0.4414, 0.6458, 0.7143], ["O", "1a", 0.4616, 0.8851, 0.971], ["O", "1a", 0.4865, 0.096, 0.4556], ["O", "1a", 0.5151, 0.0809, 0.8792], ["O", "1a", 0.5999, 0.2374, 0.3341], ["O", "1a", 0.6057, 0.1862, 0.7466], ["O", "1a", 0.629, 0.4447, 0.2406], ["O", "1a", 0.6842, 0.6218, 0.4783], ["O", "1a", 0.6775, 0.4499, 0.877], ["O", "1a", 0.6943, 0.8706, 0.0714], ["O", "1a", 0.7005, 0.7443, 0.1969], ["O", "1a", 0.7175, 0.908, 0.6737], ["O", "1a", 0.7367, 0.1862, 0.9975], ["O", "1a", 0.735, 0.5616, 0.6564], ["O", "1a", 0.7636, 0.7661, 0.7832], ["O", "1a", 0.7746, 0.1306, 0.2031], ["O", "1a", 0.7955, 0.9891, 0.3832], ["O", "1a", 0.7865, 0.2254, 0.6352], ["O", "1a", 0.8085, 0.4582, 0.1266], ["O", "1a", 0.8761, 0.429, 0.5421], ["O", "1a", 0.9, 0.5561, 0.9949], ["O", "1a", 0.9375, 0.7543, 0.9052], ["O", "1a", 0.971, 0.535, 0.4223], ["O", "1a", 0.9821, 0.1904, 0.7434]], "relaxed_in": "r²SCAN", "starting_structure": "a calculated one from the Materials Project"}, "values": {"band_gap_eV": 6.12, "gap_type": "direct", "valence_top_at": "Γ", "conduction_bottom_at": "Γ", "least_direct_gap_eV": 6.12, "band_gap_with_spin_orbit_eV": 6.13}, "ground_state": {"method": "r²SCAN", "program": "dft", "energy_above_hull_meV_per_atom": 35, "band_gap_eV": 5.01, "magnetic_order": "none"}, "notes_on_the_results": {"notes": ["The valence bands are as high at the zone-boundary point k = (0, 0.5, 0), to within 0.01 eV.", "The gap with spin–orbit coupling is HSE06's, plus the 0.01 eV that the coupling adds to the gap in r²SCAN on this structure."], "on_the_method": {"known_error": "In our tests on 19 crystals other than halides to which it gave over 6 eV, HSE06 missed the measured gap, mostly an edge of absorption, by 0.65 eV on average, and was usually too narrow."}}, "run_times": {"this_property": ["HSE06 single point with band energies (77 atoms, 9 k-points, bands at 7 k-points): 1.7 min on 32 vCPUs (AMD EPYC).", "r²SCAN+SOC single point with band energies (77 atoms, 12 k-points, with a search for the band edges over many further k-points): 11 min on 16 vCPUs (Intel Xeon).", "Together these used 3.8 vCPU-hours.", "Of these, the runs added for a study of the band edges with spin–orbit coupling (methods run: r²SCAN+SOC) used 2.9 vCPU-hours.", "A calculation may also rest on runs that weren't added for it."]}}